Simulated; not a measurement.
{"formula": "Mg3CoRh2Sn3", "space_group": "P-62m", "property": "electric field gradients and quadrupole couplings", "method": {"name": "r²SCAN", "program": "dft", "known_error": "In our tests on 74 crystals, none a known magnet or with a U, 83 quadrupole couplings lay typically 10% from the measured ones, but small ones can be far off, and in four salts with nearly degenerate d orbitals Fe's Mössbauer splittings were mostly 1.6 to 3 times too large."}, "notes": ["The gradients are for atoms at rest. Vzz is the tensor's principal value of largest size. A coupling is the size of eQVzz/h, for the isotope's tabulated quadrupole moment Q (Stone, IAEA, INDC(NDS)-0833, 2021).", "Spin–orbit coupling is left out, which can move the gradients at and beside Sn. In our tests it moved some heavy elements' by next to nothing, and Bi's in Bi₂Se₃ by over half.", "The gradients are those of the magnetic state, whose order, uneven filling of the orbitals or slight distortion can give a site a gradient or an asymmetry that the structure's symmetry forbids. Where it makes a site's atoms differ, the largest is given. An NQR line leaves out the hyperfine field of that order, which would split it.", "The remaining notes are on the crystal's structure and ground state.", "r²SCAN puts the magnetic metals Cr, Fe and Co too low in energy beside many of their compounds, so one that has been made can seem unstable, most of all where that element is among its competing phases.", "r²SCAN can give a metal moments that are too large, or that the real one lacks, and can choose the wrong order."], "caution": "Some of these results are doubtful; see the notes after them.", "values": {"sites": {"Mg": {"Vzz_1e21_V_per_m2": -0.93, "asymmetry": 0.39, "isotope": "25Mg", "quadrupole_coupling_size_MHz": 4.46, "highest_NQR_line_MHz": 1.3}, "Co": {"Vzz_1e21_V_per_m2": 8.72, "asymmetry": 0.0, "Vzz_axis": "along c", "isotope": "59Co", "quadrupole_coupling_size_MHz": 88.5, "highest_NQR_line_MHz": 19.0}, "Rh": {"Vzz_1e21_V_per_m2": 1.25, "asymmetry": 0.0}, "Sn": {"Vzz_1e21_V_per_m2": 11.9, "asymmetry": 0.66}}}, "structure": {"cell": {"a": 7.45, "c": 3.271}, "sites": [["Mg", "3f", 0.3886, 0, 0], ["Co", "1a", 0, 0, 0], ["Rh", "2d", "1/3", "2/3", 0.5], ["Sn", "3g", 0.7243, 0, 0.5]], "relaxed_in": "r²SCAN", "starting_structure": "a calculated one from the Alexandria database"}, "ground_state": {"method": "r²SCAN", "program": "dft", "energy_above_hull_meV_per_atom": 72, "magnetic_order": "ferromagnetic", "kind_of_order_is_decided_in_this_method": false}, "notes_on_the_results": {"notes": ["By Löwdin's projections, Co's d orbitals hold 8.06 electrons, and dxy + dx²−y² − (dxz + dyz)/2 − dz² is +0.25, with z along the axis of Vzz. These counts move charge from anions to cations, so they compare only between sites with like neighbours, and to about 0.03 electron. A positive imbalance makes Vzz more positive, but uneven p orbitals, which aren't counted, often outweigh it.", "At Mg, Rh and Sn, a coarser mesh of k-points may change the gradient by up to a quarter, or by 0.04 × 10²¹ V/m² where it is small.", "The remaining notes are on the crystal's structure and ground state.", "The magnetic order is undecided, since the lowest states are too close to rank with confidence."]}, "run_times": {"this_property": ["r²SCAN single point with electric field gradients, 2 runs (9 atoms, spin-polarised): 63 s (1,539 k-points) and 73 s (3,025 k-points) on 16 vCPUs (AMD EPYC).", "r²SCAN single point (9 atoms, 720 k-points, spin-polarised): 2.0 min on 4 vCPUs (AMD EPYC).", "Together these used 44 vCPU-minutes."]}}